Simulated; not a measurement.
{"formula": "BaRuO3", "space_group": "R-3m", "property": "surface energy and band edges", "of": {"face": "(1 0 -1 4)", "termination": "half a plane of O, with Ru at 0.13 Å beneath it as cut"}, "method": {"name": "r²SCAN on a slab, with HSE06 for the band edges that are marked so", "program": "dft", "known_error": "Magnets with a gap are untested, and on ten faces of other crystals ionisation energies were on average 0.8 eV too low in r²SCAN and 0.4 eV off in HSE06, and up to 1.7 and 1.1 too low."}, "notes": ["The slab was started in the crystal's magnetic order, and no other was tried at the face.", "The moments are sizes, for each element's outermost atoms, however deep those lie. Each is within a sphere whose radius is about 0.4 of its atom's shortest bond, so a change in that bond at the face changes the value by that alone.", "The cut leaves half of one plane on each side, and a face that ends in a whole plane can have very different values.", "The cut breaks 24.8 Ba–O (2.88 to 3.01 Å) and 7.1 Ru–O (1.99 Å) bonds per nm², for the two new faces together.", "The slab's atoms weren't shaken in DFT, so any distortion that orders the orbitals at the face may have been missed. In our tests with a U on six faces whose ions have a choice of orbitals, shaking lowered two surface energies, by 12 and 23%.", "The slab is bare and stoichiometric. A learned potential (PET-OMat) chose its cut and starting positions, from which r²SCAN relaxed it, with its middle held. A reconstruction may have been missed.", "The remaining notes are on the crystal's structure and ground state.", "A real form can lie above another if it is made at high pressure or temperature. DFT can also misrank two forms, as r²SCAN puts rutile above anatase, and hcp Co above bcc.", "r²SCAN can choose the wrong magnetic order, or give one to a crystal that really has none."], "caution": "Some of these results are doubtful; see the notes after them.", "structure": {"cell": {"a": 5.755, "c": 21.702}, "sites": [["Ba", "3a", 0, 0, 0], ["Ba", "6c", 0, 0, 0.2191], ["Ru", "3b", 0, 0, 0.5], ["Ru", "6c", 0, 0, 0.3837], ["O", "9e", 0.5, 0, 0], ["O", "18h", 0.1554, 0.8446, 0.5598]], "relaxed_in": "r²SCAN", "starting_structure": "a calculated one from the Materials Project", "slab": {"atoms": 75, "thickness_A": 18.4, "surface_cell": {"a": 5.75, "b": 9.82, "gamma": 90.0}}}, "values": {"surface_energy_J_per_m2": 1.02, "ionisation_energy_eV": 4.47, "electron_affinity_eV": 4.11, "ionisation_energy_hse06_eV": 5.0, "electron_affinity_hse06_eV": 3.59, "gap_at_face_eV": 0.36, "tensile_surface_stress_averaged_over_directions_N_per_m": 1.0, "outer_atoms_move_out_from_slab_middle_A": {"O": 0.52}, "moment_within_spheres_of_topmost_atoms_μB": {"Ru": 0.48}, "their_moment_within_spheres_in_the_crystal_μB": {"Ru": 0.98}}, "ground_state": {"method": "r²SCAN", "program": "dft", "energy_above_hull_meV_per_atom": 6, "magnetic_order": "antiferromagnetic"}, "notes_on_the_results": {"notes": ["Relaxing moves O atoms by up to 1.5 Å, so the values are of a face that has rearranged, and may no longer end as it was cut.", "Another cut of this face gives 0.99 J/m², as the mean of its two sides.", "The remaining notes are on the crystal's structure and ground state.", "The crystal lies 6 meV per atom above another structure of this formula, one from the Materials Project in space group P6_3/mmc.", "Without a U, the gap in r²SCAN of a compound with moments on an open d shell can be several times too narrow.", "The ground state leaves out spin–orbit coupling, which is strong on Ru, and can change or remove the moments, and with them the order and any gap."]}, "run_times": {"this_property": ["The learned potential PET-OMat, first guess at the structure, which DFT may not use (15 atoms): 7 s on 4 vCPUs (AMD EPYC).", "The learned potential PET-OMat, screening and relaxations of candidate slabs, 4 runs: from 2.1 min (at most 96 atoms, 1 face) to 6.8 min (at most 96 atoms, 12 faces) on 16 vCPUs (AMD EPYC), summing to 17 min.", "r²SCAN single point, 21 runs (spin-polarised): from 52 s (30 atoms, 25 k-points, cell with vacuum) to 1.9 h (75 atoms, 60 k-points, cell with vacuum) on 16 vCPUs (AMD EPYC), summing to 3.7 h.", "r²SCAN single point, 4 runs (spin-polarised): from 25 s (15 atoms, 5×5×5 k-mesh) to 2.9 min (15 atoms, 175 k-points) on 4 vCPUs (AMD EPYC), summing to 5.8 min.", "r²SCAN single point (150 atoms, 10 k-points, spin-polarised, cell with vacuum): 27 min on 32 vCPUs (AMD EPYC).", "r²SCAN relaxation in a fixed cell, 8 runs (spin-polarised, cell with vacuum): from 3.5 min (45 atoms, 16 k-points, 6 steps) to 53 min (75 atoms, 12 k-points, 8 steps) on 16 vCPUs, summing to 2.9 h.", "r²SCAN relaxation in a fixed cell, 2 runs (8 k-points, spin-polarised, cell with vacuum): 2.7 h (150 atoms, 9 steps) and 2.9 h (90 atoms, 8 steps) on 32 vCPUs (AMD EPYC).", "r²SCAN single point with band energies, 4 runs (spin-polarised, cell with vacuum): from 2.9 min (45 atoms, 25 k-points, bands at 12 k-points) to 26 min (75 atoms, 25 k-points, bands at 26 k-points) on 16 vCPUs (AMD EPYC), summing to 64 min.", "r²SCAN single point with band energies, 2 runs (15 atoms, bands at 1 k-point, spin-polarised): 30 s (49 k-points) and 51 s (108 k-points) on 4 vCPUs (AMD EPYC).", "r²SCAN single point with band energies (150 atoms, 10 k-points, bands at 18 k-points, spin-polarised, cell with vacuum): 52 min on 32 vCPUs (AMD EPYC).", "HSE06 single point with band energies (15 atoms, 49 k-points, bands at 2 k-points, spin-polarised): 4.8 min on 16 vCPUs (Intel Xeon).", "HSE06 single point, 3 runs (spin-polarised, cell with vacuum): from 22 min (30 atoms, 9 k-points) to 2.8 h (45 atoms, 9 k-points) on 16 vCPUs (AMD EPYC), summing to 4.0 h.", "r²SCAN relaxation in a fixed cell, with its SCF unconverged (90 atoms, 8 k-points, spin-polarised, cell with vacuum): 27 min on 16 vCPUs (AMD EPYC).", "HSE06 single point, with its SCF unconverged (90 atoms, 6 k-points, spin-polarised, cell with vacuum): 19 min on 32 vCPUs (AMD EPYC).", "HSE06 single point, with its SCF unconverged, 2 runs (45 atoms, 6 k-points, spin-polarised, cell with vacuum): 4.3 to 14 min each on 16 vCPUs (AMD EPYC).", "HSE06 single point, unfinished (90 atoms, 6 k-points, spin-polarised, cell with vacuum): 10 h on 32 vCPUs (AMD EPYC).", "Together these used 755 vCPU-hours.", "These runs were for 5 cuts of its faces together."]}}